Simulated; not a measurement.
{"formula": "LaIrO3", "space_group": "Pnma", "property": "Mössbauer parameters", "of": {"nucleus": "193Ir"}, "method": {"name": "r²SCAN", "program": "dft", "known_error": "These runs use's own PAW data, which differ from the ground state's."}, "notes": ["Spin–orbit coupling is left out, which can move the gradients at and beside Ir. In our tests it moved some heavy elements' by next to nothing, and Bi's in Bi₂Se₃ by over half.", "The remaining notes are on the crystal's structure and ground state.", "In our tests on compounds of Rh, Ir, Pd, Pt or Au with oxygen or a halogen, the gap in r²SCAN was typically 30 to 50% narrower than HSE06's, which may itself be too wide."], "values": {"sites": {"Ir": {"isomer_shift_mm_per_s": -2.25, "quadrupole_splitting_mm_per_s": -0.98, "Vzz_1e21_V_per_m2": -6.17, "asymmetry": 0.46, "Vzz_axis": "towards a neighbouring O"}}}, "structure": {"cell": {"a": 5.897, "b": 7.928, "c": 5.446}, "sites": [["La", "4c", 0.0715, 0.25, 0.4775], ["Ir", "4a", 0, 0, 0], ["O", "4c", 0.4703, 0.25, 0.6044], ["O", "8d", 0.1978, 0.5509, 0.6866]], "relaxed_in": "r²SCAN", "starting_structure": "a calculated one from the Alexandria database"}, "ground_state": {"method": "r²SCAN", "program": "dft", "energy_above_hull_meV_per_atom": 75, "magnetic_order": "none"}, "notes_on_the_results": {"notes": ["The parameters are for atoms at rest. Velocities are for the γ ray of 73 keV. The splitting has the sign of eQVzz, for the ground level's tabulated quadrupole moment Q of +751 mb (Stone, IAEA, INDC(NDS)-0833, 2021).", "By Löwdin's projections in the DFT code, Ir's d orbitals hold 7.34 electrons, and dxy + dx²−y² − (dxz + dyz)/2 − dz² is −0.01, with z along the axis of Vzz. These counts move charge from anions to cations, so they compare only between sites with like neighbours, and to about 0.03 electron. A positive imbalance makes Vzz more positive, but uneven p orbitals, which aren't counted, often outweigh it.", "The isomer shift is against Ir metal, from the density at the nucleus by a straight line that is fitted to the measured shifts of 7 sites. So few sites make the known error itself unsure, and five of them are complex ions, which we calculated in salts of our own choice."]}, "run_times": {"this_property": ["r²SCAN single point with electric field gradients (20 atoms, 150 k-points): 66 s on 4 vCPUs (Intel Xeon).", "r²SCAN single point (20 atoms, 150 k-points): 57 s on 4 vCPUs (Intel Xeon).", "Together these used 8.2 vCPU-minutes."]}}